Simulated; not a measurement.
{"material": "Rh(111) on KTaO₃(110) (cubic perovskite structure)", "family": "metal films on oxides and halides", "design": {"metal": "Rh(111)", "substrate": "KTaO3(110)"}, "interface": "Rh(111) on KTaO₃(110) (cubic perovskite structure)", "metal_structure": "fcc", "model": "A clean film on a clean face, at 0 K. It is strained to a common cell with at least six of its atoms to a layer, and never to a smaller one or a multiple of that, even where the two lattices match, so it usually meets the face at many different sites. The work of adhesion is the work to part them, or twice the metal's surface energy if that is less. The contact angle follows from it by the Young–Dupré equation.", "method": "r²SCAN+rVV10 with PAW at 450 eV, in the DFT code. The learned potential PET-MAD searched for the face's reconstruction and the film's placing, and DFT relaxed the lowest that it found, with the ceramic's lower half held and the film's outer layers rigid. There is no dipole correction. Each material's crystal and surface energy, and an insulator's band edges, were calculated once beforehand, and aren't among this design's timed runs.", "check_against_measurements": {"summary": "The work of adhesion was compared with published wetting, mostly read at second hand (Harding 1970, Ogino 1973, Li 1992, Gladkikh 2015, and others). Nearly all is of liquid drops, whose works were divided by 0.78, the median ratio of the liquids' measured tensions to the calculated surface energies. On 46 pairs, changes were 0.73 J/m² off, against 0.84 for predicting none, but changes of substrate alone were no better than predicting none, and Fe, Co and Ni on silica came out about 1 J/m² too low. So the least change is supported only for a change of metal. A single contact angle, fitted to all pairs, does better, at 0.60. Pairs that reacted in the laboratory were left out, though some are allowed here, such as Ti on MgO. The angle was not scored, and the height and the barrier are unchecked. Three pairs that were found later, on Y₂O₃ and BaTiO₃, were missed by 0.4 to 0.6 J/m², and leave those figures nearly as they are. Only 16 of the listed crystals were compared, so the rest are unchecked, as are films of Sb, Bi and compounds.", "properties": {"work of adhesion": {"bar": "missed, with an error in a change of 0.73 J/m² where at most 0.45 was allowed, and 73% of signs right where 80% were needed", "least_change_taken_as_resolved": "0.8 J/m²"}}, "failed": {"a work of adhesion's change between two substrates": "an error in a change of 0.68 J/m², against a bar of 0.45 and 0.60 for predicting no change"}}, "warnings": ["This face is polar, so half of its outermost plane was moved to the slab's other side. A real one may be compensated otherwise.", "A barrier below about 1 eV may be no barrier at all, since r²SCAN's Fermi level stops near its own conduction edge, which lies up to 0.8 eV below HSE06's.", "There is no Hubbard U, and no spin unless the metal is a magnet, so electrons that pass to the oxide's cations are poorly described."], "work_of_adhesion_J_per_m2": 1.07, "work_to_part_J_per_m2": 1.07, "work_to_part_before_sides_relax_J_per_m2": 1.73, "work_to_part_by_PET_MAD_J_per_m2": 0.63, "contact_angle_degrees": 127, "metal_surface_energy_J_per_m2": 2.67, "ceramic_surface_energy_mean_of_both_faces_J_per_m2": 1.57, "first_layer_above_highest_ceramic_atom_angstrom": 1.65, "first_layer_to_nearest_ceramic_atom": {"Rh–O": {"least_angstrom": 1.99, "mean_angstrom": 2.58}, "Rh–K": {"least_angstrom": 3.11, "mean_angstrom": 3.52}, "Rh–Ta": {"least_angstrom": 2.86, "mean_angstrom": 3.48}}, "in_the_top_angstrom_of_a_cell_of_the_bare_face": "1 O and 1 K", "area_angstrom2": 67.2, "film_principal_strains": [0.0242, -0.0395], "angle_as_laid_between_film_shortest_in_plane_bond_and_face_shortest_repeat_degrees": 11.4, "k_mesh": [4, 3, 1], "ceramic_HSE06_gap_on_its_mesh_eV": 3.6, "barrier_definition": "The bulk's HSE06 conduction edge, lined up on the electrostatic potential at the slab's middle atoms, less the slab's r²SCAN+rVV10 Fermi level. The range is the span of those atoms' line-ups. That span is between single sites of a thin, relaxed slab, and isn't the mean's error. In 173 test designs the innermost atoms alone moved the mean by at most about 0.25 eV.", "bulk_HSE06_and_r2SCAN_edges_seconds_on_16_CPUs": 7, "crystals": ["KTaO₃ is indexed in Pm-3m, with a = 3.981 Å, as DFT relaxed it. It started from the Crystallography Open Database's entry 2102087, which PET-MAD relaxed first."], "structure_relaxed_by_PET_MAD": {"cell_angstrom": [[-5.63, 3.981, 0.0], [-5.63, -7.962, 0.0], [0.0, 0.0, 27.862]], "elements": ["O", "O", "O", "K", "K", "K", "Ta", "Ta", "Ta", "O", "O", "O", "O", "O", "O", "O", "O", "O", "K", "K", "K", "Ta", "Ta", "Ta", "O", "O", "O", "O", "O", "O", "O", "O", "O", "K", "K", "K", "Ta", "Ta", "Ta", "O", "O", "O", "O", "O", "O", "Rh", "Rh", "Rh", "Rh", "Rh", "Rh", "Rh", "Rh", "Rh", "Rh", "Rh", "Rh", "Rh", "Rh", "Rh", "Rh", "Rh", "Rh", "Rh", "Rh", "Rh", "Rh", "Rh", "Rh", "Rh", "Rh", "Rh", "Rh", "Rh", "Rh", "Rh", "Rh", "Rh", "Rh", "Rh", "Rh", "Rh", "Rh", "Rh", "Rh", "Rh", "Rh", "Rh", "Rh"], "positions_angstrom": [[-7.294, -1.99, 5.5], [-7.294, -5.971, 5.5], [-1.664, -1.99, 5.5], [-5.757, -3.981, 6.348], [-0.127, 0.0, 6.348], [-5.757, 0.0, 6.348], [-8.39, -1.991, 6.911], [-8.39, -5.972, 6.911], [-2.76, -1.991, 6.911], [-8.741, -3.981, 6.815], [-3.111, 0.0, 6.815], [-3.111, -3.981, 6.815], [-7.201, -1.99, 8.311], [-7.201, -5.971, 8.311], [-1.571, -1.99, 8.311], [-4.484, -5.971, 8.116], [-4.484, 1.991, 8.116], [-4.484, -1.99, 8.116], [-8.445, -3.981, 9.638], [-2.815, 0.0, 9.638], [-2.815, -3.981, 9.638], [-5.63, -1.99, 9.638], [-5.63, -5.971, 9.638], [-5.63, 1.99, 9.638], [-5.63, -3.981, 9.638], [0.0, 0.0, 9.638], [-5.63, 0.0, 9.638], [-4.401, -5.966, 11.142], [-4.443, 2.008, 11.156], [-4.433, -2.006, 11.16], [-7.191, -1.986, 11.009], [-7.178, -5.968, 11.047], [-1.557, -1.997, 11.035], [-5.682, -4.043, 12.752], [-0.089, 0.02, 12.769], [-5.733, 0.046, 12.774], [-8.383, -2.005, 12.422], [-8.448, -5.982, 12.387], [-2.808, -1.986, 12.393], [-8.672, -3.978, 12.466], [-3.091, 0.008, 12.409], [-3.001, -3.983, 12.5], [-7.113, -2.051, 13.758], [-7.323, -6.036, 13.847], [-1.66, -1.84, 13.83], [-13.062, -5.134, 15.768], [-16.102, -1.849, 15.833], [-13.555, -2.571, 15.75], [-15.128, -6.92, 15.829], [-12.562, -7.646, 15.913], [-15.623, -4.386, 15.817], [-17.138, -8.725, 15.903], [-14.627, -9.447, 15.833], [-17.697, -6.181, 15.685], [-16.613, -11.248, 15.897], [-19.744, -7.994, 15.843], [-14.102, -3.995, 17.92], [-11.586, -4.744, 18.004], [-14.644, -1.484, 17.991], [-16.215, -5.829, 17.947], [-13.637, -6.53, 18.028], [-16.679, -3.29, 18.022], [-18.229, -7.615, 18.004], [-15.674, -8.353, 18.009], [-18.735, -5.086, 18.012], [-17.721, -10.165, 18.033], [-15.146, -10.888, 18.022], [-15.194, -2.91, 20.175], [-12.635, -3.633, 20.175], [-10.076, -4.357, 20.175], [-17.241, -4.719, 20.175], [-14.682, -5.443, 20.175], [-12.123, -6.167, 20.175], [-19.288, -6.529, 20.175], [-16.729, -7.252, 20.175], [-14.17, -7.976, 20.175], [-18.777, -9.062, 20.175], [-16.218, -9.786, 20.175], [-13.147, -5.081, 22.362], [-16.218, -1.824, 22.362], [-13.658, -2.548, 22.362], [-15.194, -6.891, 22.362], [-12.635, -7.614, 22.362], [-15.706, -4.357, 22.362], [-17.241, -8.7, 22.362], [-14.682, -9.424, 22.362], [-17.753, -6.167, 22.362], [-16.729, -11.234, 22.362], [-19.8, -7.976, 22.362]]}, "structure_relaxed_by_DFT": {"cell_angstrom": [[-5.63, 3.981, 0.0], [-5.63, -7.962, 0.0], [0.0, 0.0, 27.862]], "elements": ["O", "O", "O", "K", "K", "K", "Ta", "Ta", "Ta", "O", "O", "O", "O", "O", "O", "O", "O", "O", "K", "K", "K", "Ta", "Ta", "Ta", "O", "O", "O", "O", "O", "O", "O", "O", "O", "K", "K", "K", "Ta", "Ta", "Ta", "O", "O", "O", "O", "O", "O", "Rh", "Rh", "Rh", "Rh", "Rh", "Rh", "Rh", "Rh", "Rh", "Rh", "Rh", "Rh", "Rh", "Rh", "Rh", "Rh", "Rh", "Rh", "Rh", "Rh", "Rh", "Rh", "Rh", "Rh", "Rh", "Rh", "Rh", "Rh", "Rh", "Rh", "Rh", "Rh", "Rh", "Rh", "Rh", "Rh", "Rh", "Rh", "Rh", "Rh", "Rh", "Rh", "Rh", "Rh"], "positions_angstrom": [[-7.294, -1.99, 5.5], [-7.294, -5.971, 5.5], [-1.664, -1.99, 5.5], [-5.757, -3.981, 6.348], [-0.127, 0.0, 6.348], [-5.757, 0.0, 6.348], [-8.39, -1.991, 6.911], [-8.39, -5.972, 6.911], [-2.76, -1.991, 6.911], [-8.741, -3.981, 6.815], [-3.111, 0.0, 6.815], [-3.111, -3.981, 6.815], [-7.201, -1.99, 8.311], [-7.201, -5.971, 8.311], [-1.571, -1.99, 8.311], [-4.484, -5.971, 8.116], [-4.484, 1.991, 8.116], [-4.484, -1.99, 8.116], [-8.445, -3.981, 9.638], [-2.815, 0.0, 9.638], [-2.815, -3.981, 9.638], [-5.63, -1.99, 9.638], [-5.63, -5.971, 9.638], [-5.63, 1.99, 9.638], [-5.63, -3.981, 9.638], [0.0, 0.0, 9.638], [-5.63, 0.0, 9.638], [-4.348, -6.0, 11.084], [-4.34, 2.006, 11.096], [-4.338, -1.987, 11.101], [-7.199, -1.994, 10.93], [-7.173, -5.957, 11.015], [-1.525, -1.976, 11.017], [-5.606, -4.026, 12.397], [-0.038, -0.017, 12.434], [-5.648, 0.023, 12.416], [-8.366, -2.003, 12.497], [-8.403, -5.992, 12.438], [-2.778, -2.017, 12.442], [-8.617, -3.996, 12.568], [-2.956, -0.002, 12.431], [-2.919, -3.967, 12.383], [-6.741, -2.017, 13.386], [-6.922, -5.976, 13.658], [-1.304, -2.049, 13.691], [-13.291, -4.983, 15.364], [-16.291, -1.705, 15.347], [-13.761, -2.434, 15.286], [-15.316, -6.78, 15.301], [-12.786, -7.5, 15.372], [-15.817, -4.248, 15.396], [-17.344, -8.607, 15.41], [-14.829, -9.322, 15.161], [-17.881, -6.047, 15.368], [-16.818, -11.101, 15.427], [-19.946, -7.856, 15.336], [-14.303, -3.872, 17.494], [-11.758, -4.594, 17.552], [-14.847, -1.35, 17.498], [-16.38, -5.689, 17.518], [-13.828, -6.409, 17.569], [-16.884, -3.153, 17.548], [-18.411, -7.483, 17.536], [-15.865, -8.215, 17.527], [-18.931, -4.944, 17.502], [-17.905, -10.024, 17.594], [-15.331, -10.741, 17.53], [-15.389, -2.779, 19.701], [-12.83, -3.503, 19.701], [-10.271, -4.227, 19.701], [-17.436, -4.589, 19.701], [-14.877, -5.313, 19.701], [-12.318, -6.037, 19.701], [-19.483, -6.398, 19.701], [-16.924, -7.122, 19.701], [-14.365, -7.846, 19.701], [-18.971, -8.932, 19.701], [-16.412, -9.656, 19.701], [-13.342, -4.951, 21.889], [-16.412, -1.694, 21.889], [-13.853, -2.418, 21.889], [-15.389, -6.76, 21.889], [-12.83, -7.484, 21.889], [-15.9, -4.227, 21.889], [-17.436, -8.57, 21.889], [-14.877, -9.294, 21.889], [-17.948, -6.037, 21.889], [-16.924, -11.103, 21.889], [-19.995, -7.846, 21.889]]}, "run_times": ["search of a film's placings with PET-MAD (89 atoms): 62 s on 16 vCPUs (AMD EPYC).", "r²SCAN+rVV10 relaxation of a slab, 5 runs (44 to 89 atoms): 23 to 1,161 s each on 16 vCPUs (AMD EPYC, Intel Xeon).", "r²SCAN+rVV10 levels of a slab (89 atoms): 68 s on 16 vCPUs (Intel Xeon)."]}